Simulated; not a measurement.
{"formula": "NiHf2S4", "space_group": "Cm", "property": "electronic permittivity and Born charges", "method": {"name": "HSE06 perturbation theory, with the ions held, on the structure from r²SCAN", "program": "dft", "known_error": "In our tests of HSE06 on 19 crystals without moments, the electronic permittivity was typically 2% from the measured one, and at worst 35% too low."}, "notes": ["The structure's stability wasn't tested in HSE06.", "The values leave out spin–orbit coupling."], "caution": "Some of these results are doubtful; see the notes after them.", "values": {"electronic_permittivity": null, "refractive_index": null, "principal_refractive_indices": null, "birefringence": null, "reflectance_below_the_gap": null, "electronic_polarisability_Å3_per_formula_unit": null, "electronic_permittivity_tensor": null, "born_charges_e": null}, "structure": {"cell": {"a": 13.202, "b": 3.657, "c": 6.251, "beta": 118.33}, "sites": [["Ni", "2a", 0, 0, 0], ["Hf", "2a", 0.1776, 0, 0.5025], ["Hf", "2a", 0.6718, 0, 0.0093], ["S", "2a", 0.0508, 0, 0.7089], ["S", "2a", 0.3012, 0, 0.2972], ["S", "2a", 0.5464, 0, 0.2173], ["S", "2a", 0.8017, 0, 0.798]], "relaxed_in": "r²SCAN", "starting_structure": "a guess, made by putting other elements into another crystal's structure, and relaxing or resizing it with learned potentials"}, "ground_state": {"method": "r²SCAN", "program": "dft", "energy_above_hull_meV_per_atom": 13, "magnetic_order": "none"}, "notes_on_the_results": {"notes": ["The numbers that follow are only as calculated, and are too unsure to count as results. The response to a field didn't converge with the k-points of our usual mesh, and no finer one was run.", "Electronic permittivity ε∞, with the ions held: 11.39 along b, and from 8.79 to 10.68 in the plane of a and c, with a mean of 10.29. Well below the gap and above the vibrations, the mean gives a refractive index of 3.207, and the birefringence is 0.411.", "Born charges in e, as means over directions, with their range over an element's sites: Ni −1.28, Hf +4.20 to +5.37, S −2.36 to −1.54.", "Where the gap without exact exchange is narrow or closed, as it is here, HSE06's electronic permittivity can be far off.", "The remaining notes are on the crystal's structure and ground state.", "In r²SCAN, a gap as narrow as this crystal's is often half the real one, or less."]}, "run_times": {"this_property": ["HSE06 single point (7 atoms, 60 k-points): 18 s on 16 vCPUs (AMD EPYC).", "HSE06 DFPT permittivity and Born charges with their ground state (7 atoms, 60 k-points): 3.2 h on 16 vCPUs (Intel Xeon).", "Together these used 51 vCPU-hours."]}}